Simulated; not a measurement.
{"formula": "LuIn3", "space_group": "Pm-3m", "property": "relaxed structure and formation energy", "method": {"name": "r²SCAN", "program": "dft", "known_error": "On alloys and other crystals with few anions or none in our tests, it missed measured formation enthalpies by 0.05 eV per atom and volumes by 1.5% on average. Its competing phases and elements may have used one too. Put on one zero, their energies agreed within 0.13 meV per atom in nine of ten, but about one magnetic run in fifty ended in another state."}, "notes": ["A learned potential took the relaxation's first steps, and DFT finished it. No distortion of lower symmetry was looked for, except any that an order of spins or orbitals brings, so the crystal may be unstable against one.", "The hull is built from a list of measured and predicted phases of these elements, in the same method. Most of those were relaxed by a learned potential and then loosely by DFT, which in a few left the potential's cell as it was.", "The states at the Fermi level are averaged over about 0.1 eV."], "structure": {"cell": {"a": 4.56}, "sites": [["Lu", "1a", 0, 0, 0], ["In", "3c", 0, 0.5, 0.5]], "relaxed_in": "r²SCAN", "before_relaxation": {"source": "a measured one from the Crystallography Open Database", "space_group": "Pm-3m", "cell": {"a": 4.553}, "sites": [["Lu", "1a", 0, 0, 0], ["In", "3c", 0, 0.5, 0.5]]}}, "values": {"formation_energy_eV_per_atom": -0.421, "energy_above_hull_meV_per_atom": 0, "cohesive_energy_eV_per_atom": 3.3, "band_gap_eV": 0.0, "states_at_fermi_level_per_eV_per_atom": 0.48, "unenhanced_sommerfeld_coefficient_mJ_per_K2_per_mol_of_atoms": 1.13, "density_g_per_cm3": 9.09, "volume_Å3_per_atom": 23.71, "magnetic_order": "none", "dimensions_of_bonding": 3, "is_polar": false, "nearest_neighbours_Å": {"Lu–In": 3.22}, "neighbours": {"Lu": "12 In at 3.22 Å [cuboctahedron]", "In": "4 Lu at 3.22 Å and 8 In at 3.22 Å [cuboctahedron]"}, "lowest_mixture_of_other_formulas": [{"formula": "LuIn2", "space_group": "Cmmm", "share_of_atoms": 0.75, "formation_energy_eV_per_atom": -0.473, "structure_is_from": "the Materials Project"}, {"formula": "In", "share_of_atoms": 0.25}], "energy_above_that_mixture_meV_per_atom": -66}, "measured": ["Measured at an unlisted temperature: a = 4.553 Å (Harris and Raynor, Journal of the Less-Common Metals 9, 7, 1965; COD 1538077). The relaxed volume is 0.5% larger.", "The measured superconducting critical temperature is 0.24 K (quoted by Johnson et al., arXiv:1112.3083, 2011).", "Measured: band gap 0 eV (AuCu3 type, a metal, no gap).", "Measured: volume 23.59 Å³/atom (diffraction)."], "notes_on_the_results": {"notes": ["The formation energy is relative to hcp Lu (ferromagnetic in r²SCAN, unlike the real metal; the moments lower it by about 25 meV per atom) and tetragonal In.", "Learned potentials relaxed some other structures of this formula and put them higher, and DFT didn't calculate them. The nearest is in space group P6_3/mmc, and is estimated to lie about 75 meV per atom higher.", "The relaxed crystal is itself among the listed phases, one from the Materials Project, and the Materials Project or the COD lists a sample in its space group.", "No lower state came from starting with parallel or opposed spins."]}, "run_times": {"relaxation_and_ground_state": ["r²SCAN single point, 8 runs: from 4 s (4 atoms, 500 k-points, spin-polarised, light settings) to 12 s (8 atoms, 250 k-points, spin-polarised, light settings) on 4 vCPUs (AMD EPYC), summing to 60 s.", "r²SCAN relaxation (4 atoms, 500 k-points, 4 steps): 7 s on 4 vCPUs (AMD EPYC).", "r²SCAN relaxation (4 atoms, 2,916 k-points, 5 steps): 6 s on 16 vCPUs (AMD EPYC).", "r²SCAN single point with band energies (4 atoms, 500 k-points, bands at 91 k-points): 8 s on 4 vCPUs (AMD EPYC).", "Together these used 6.6 vCPU-minutes."]}}